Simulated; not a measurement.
{"formula": "Ti2ICl5", "space_group": "Amm2", "property": "orbital make-up of the electronic states", "method": {"name": "r²SCAN+U+rVV10 (U = 1.4 eV on Ti), with Löwdin's projections of the states", "program": "our DFT code", "known_error": "In our tests on eleven compounds of Cr to Ni, VASP's U, which acts on other orbitals than our DFT code's, gave the d states 1 to 9 points more of the valence edge, in one made the lowest empty state another band's, and moved the d states' centre up by up to 0.4 eV and the anion's p down by up to 0.6 in the five where those were compared, while another choice of orbitals often changes a share by 10 to 60% of itself."}, "notes": ["Our DFT code projects the states on free atoms' orbitals, made orthogonal by Löwdin's method, and our own script averages over energy, so counts and shares are approximate.", "A shell's centre is the mean energy of the middle 80% of its filled states, over all its element's atoms, and its marks are the means around their 10% and 90% points. Its count includes its share of the bonds, so a formally empty shell has one too.", "Energies are from the valence-band top, and states are counted down to −17 eV. A shell may have gaps between its marks, so its centre is a mean and needn't be a level. Weight in a distant band can pull a mark far out, and the centre too.", "The U lowers the filled states of the shell that it acts on and raises the empty ones, so these figures depend on its size.", "The shares of the highest filled and the lowest empty state are means over any states that are degenerate with them. Those within 0.3 eV can differ, since a flatter band nearby can outweigh that state.", "The rest of the states lies in shells that aren't named, such as most elements' outer s, or in no orbital, as between the atoms. Most metals' empty p shells aren't projected on, so their neighbours' counts and shares take in part of that weight.", "These states are calculated without spin–orbit coupling, which would split I 5p.", "The remaining notes are on the crystal's structure and ground state.", "In our tests on five chlorides and bromides, the gap in r²SCAN with a U was up to 1.5 eV too narrow.", "r²SCAN+U+rVV10 can choose the wrong magnetic order, or give one to a crystal that really has none.", "A U can give moments to a compound with one d electron that really has none, as it does the metal SrVO₃, and VO₂, whose ions really pair."], "caution": "The crystal's structure or ground state is in some doubt; see the notes after the results.", "structure": {"cell": {"a": 5.992, "b": 10.866, "c": 6.699}, "sites": [["Ti", "4c", 0.2529, 0, 0], ["I", "2a", 0, 0, 0.3481], ["Cl", "2b", 0.5, 0, 0.7091], ["Cl", "4d", 0, 0.1523, 0.8601], ["Cl", "4e", 0.5, 0.1564, 0.1342]], "relaxed_in": "r²SCAN+U+rVV10 (U = 1.4 eV on Ti)", "starting_structure": "a calculated one from the Open Quantum Materials Database"}, "values": {"filled_shells": {"Ti 3d": {"electrons_per_atom": 2.5, "centre_eV": -2.7, "lower_mark_eV": null, "upper_mark_eV": -0.2}, "I 5p": {"electrons_per_atom": 5.2, "centre_eV": -1.8, "lower_mark_eV": -3.8, "upper_mark_eV": -0.9}, "Cl 3p": {"electrons_per_atom": 5.4, "centre_eV": -3.46, "lower_mark_eV": -4.7, "upper_mark_eV": -2.0}}, "shares_within_0.3_eV_of_the_valence_band_top_percent": {"Ti 3d": 70, "Cl 3p": 19, "I 5p": 10, "the rest": 1}, "shares_within_0.3_eV_of_the_conduction_band_bottom_percent": {"Ti 3d": 86, "Cl 3p": 9, "I 5p": 3, "the rest": 2}, "shares_of_the_highest_filled_state_percent": {"Ti 3d": 67, "Cl 3p": 20, "I 5p": 12, "the rest": 1}, "shares_of_the_lowest_empty_state_percent": {"Ti 3d": 87, "Cl 3p": 9, "I 5p": 1, "the rest": 2}}, "ground_state": {"method": "r²SCAN+U+rVV10", "program": "our DFT code", "energy_above_hull_meV_per_atom": 39, "magnetic_order": "antiferromagnetic"}, "notes_on_the_results": {"notes": ["Part of Ti 3d lies far down, among the s bands, which pull its lower mark down to −7.3 eV, so that isn't given as a value.", "The remaining notes are on the crystal's structure and ground state.", "The electrons with a U may settle in several states, and this is the lowest that a search found in this cell."]}, "run_times": {"this_property": ["Our DFT code, r²SCAN+U+rVV10 single point with density of states (8 atoms, 5×5×5 k-mesh, 10×10×10 k-mesh for the density of states, spin-polarised): 48 s on 16 vCPUs (AMD EPYC)."]}}